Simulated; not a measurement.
{"formula": "La2ZnRuO6", "space_group": "P2_1/m", "property": "magnetic ground state among collinear orders", "method": {"name": "r²SCAN", "program": "dft", "known_error": "On insulators without a U in our tests, it told rightly whether a magnet has a net moment or is an antiferromagnet in 124 of 135, missed measured ordered moments by 0.4 μB on average, and gave an order to 9 of 22 that really have none. Its competing phases and elements may have used any of our builds. Put on one zero, their energies agreed within 0.13 meV per atom in nine of ten, but about one magnetic run in fifty ended in another state."}, "notes": ["The moments are spins alone, and a site's is that within a sphere whose radius is about 0.4 of its atom's shortest bond. That holds only a third to three quarters of a 4d or 5d ion's spin.", "A label such as Ru1 counts that element's sites, in the structure's order."], "caution": "Some of these results are doubtful; see the notes after them.", "values": {"magnetic_order": "antiferromagnetic", "kind_of_order_is_decided_in_this_method": true, "net_moment_μB_per_formula_unit": 0.0, "site_moments_μB": {"Ru1": [1.09, -1.09], "Ru2": [1.07, -1.07], "O5": [0.15, -0.15], "O8": [0.16, -0.16]}, "list_of_orders": [{"order": "spins opposed in all of the Ru1–Ru1 pairs at 3.95 Å, all of the Ru2–Ru2 pairs at 3.95 Å, all of the Ru1–Ru2 pairs at 3.97 Å and all of the Ru1–Ru1 pairs at 8.04 Å", "energy_meV_per_magnetic_atom": -14.4}, {"order": "the ground state's order (spins opposed in all of the Ru1–Ru1 pairs at 3.95 Å, all of the Ru2–Ru2 pairs at 3.95 Å, all of the Ru1–Ru2 pairs at 3.97 Å and none of the Ru1–Ru1 pairs at 8.04 Å)", "energy_meV_per_magnetic_atom": -14.3}, {"order": "spins opposed in all of the Ru1–Ru1 pairs at 3.95 Å, none of the Ru2–Ru2 pairs at 3.95 Å, half of the Ru1–Ru2 pairs at 3.97 Å and all of the Ru1–Ru1 pairs at 8.04 Å", "energy_meV_per_magnetic_atom": -12.5}, {"order": "parallel spins", "energy_meV_per_magnetic_atom": 0}]}, "structure": {"cell": {"a": 7.936, "b": 7.888, "c": 8.049, "beta": 91.41}, "sites": [["La", "2e", 0.2229, 0.25, 0.2525], ["La", "2e", 0.2294, 0.25, 0.7973], ["La", "2e", 0.7253, 0.25, 0.7843], ["La", "2e", 0.7286, 0.25, 0.264], ["Zn", "2a", 0, 0, 0], ["Zn", "2b", 0.5, 0, 0], ["Ru", "2c", 0, 0, 0.5], ["Ru", "2d", 0.5, 0, 0.5], ["O", "2e", 0.0705, 0.25, 0.5291], ["O", "2e", 0.4674, 0.25, 0.4335], ["O", "2e", 0.5509, 0.25, 0.0276], ["O", "2e", 0.9667, 0.25, 0.9559], ["O", "4f", 0.0416, 0.542, 0.7345], ["O", "4f", 0.2484, 0.5568, 0.456], ["O", "4f", 0.2513, 0.0455, 0.0412], ["O", "4f", 0.452, 0.0448, 0.7306]], "relaxed_in": "r²SCAN", "starting_structure": "a calculated one from the Open Quantum Materials Database"}, "ground_state": {"method": "r²SCAN", "program": "dft", "energy_above_hull_meV_per_atom": 28}, "notes_on_the_results": {"notes": ["By their coarse meshes of k-points, the list's energies can be several meV off.", "Spins are opposed in all of the Ru1–Ru1 pairs at 3.94 Å and in all of the Ru2–Ru2 pairs at 3.94 Å. The spins form alternating (110) layers, 2.8 Å apart. The pairs that O bridges at over 140° are Ru–O–Ru at 3.94 Å (146 to 147°) and 3.97 Å (148°), all opposed.", "This is the lowest state found from 26 collinear starts. The list's distances and energies, per Ru, are from rougher runs with fewer k-points, on the structure relaxed from parallel spins. With the two compared states relaxed and with the full k-points, this state lies 17.8 meV per Ru below parallel spins. The order that is lowest in the list has no final run to set against this one, so the pattern of the opposed spins is in doubt. The list leaves out further states, from −12.3 up.", "Without a U, the gap in r²SCAN of a compound with moments on an open d shell can be several times too narrow.", "The ground state leaves out spin–orbit coupling, which is strong on Ru, and can change or remove the moments, and with them the order and any gap."]}}